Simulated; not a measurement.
{"series": "Exchange of hydroxide, oxide or water for C₃H₄O₄, to give M(VI) with 1 × malonate, at a net charge of −2", "what_changes": "the element M", "about": "These values are gathered from the members' own records, and the series may have further members that aren't given here. A pair of members is compared in the methods that have both. The methods disagree on it if two put it in opposite orders, each by more than any stated margin, and it's otherwise too close to tell if one is within that margin. Signs are counted likewise. A percentage is null where the mean size is within the margin. Agreement between methods doesn't show that they're right.", "quantities": [{"quantity": "log₁₀ K of exchange, with 12 outer waters", "methods_and_checks": ["Single points in def2-TZVPD and SMD water, with any CCSD(T) in a local approximation (DLPNO) and near its basis limit, on B3LYP-D4's structures and vibrations of the lowest forms that a learned potential proposed, at 25 °C. Any CCSD(T) has ωB97M-V's outer waters. All methods share their arrangements, which scatter by about 6 kJ/mol a solute, so small differences between members may be chance. We found too few measured constants of this sort to check it. As a rough guide, this is the check of our binding constants. Against 553 binding constants that were measured, or follow from measured constants, ωB97M-V's values with 12 outer waters were 2.5 powers of ten off on average (50% of their mean size), with a mean error of +1.8.", "The local approximation can err more for a metal's oxo ions than for other species. On seven such reactions it was within 0.04 eV of canonical CCSD(T) for four, and off by 1.0, 2.2 and 2.3 powers of ten for the rest, the last being for HMnO₄'s pKa with no outer waters, which it puts at −2.0 against the canonical −4.3 (about 50% off)."], "members": [{"member": "Mo", "note": "[MoO₄]²⁻ + C₃H₄O₄ ⇌ [MoO₃(C₃H₂O₄)(H₂O)]²⁻.", "ωB97M-V": 6.0, "PBE0-D3(BJ)": 2.1, "r²SCAN-D4": 4.1, "CCSD(T)": 7.4}, {"member": "W", "note": "[WO₄]²⁻ + C₃H₄O₄ ⇌ [WO₂(C₃H₂O₄)(OH)₂]²⁻.", "ωB97M-V": 7.4, "PBE0-D3(BJ)": 4.1, "r²SCAN-D4": 6.2, "CCSD(T)": 5.7}], "agreement": {"margin": 0.5, "all methods": {"on_each_member's_sign": {"agree": 2, "disagree": 0}, "on_each_pair's_order": {"agree": 0, "disagree": 1}}, "PBE0-D3(BJ) against ωB97M-V": {"on_each_member's_sign": {"agree": 2, "disagree": 0}, "on_each_pair's_order": {"agree": 1, "disagree": 0}, "mean_difference": -3.6, "mean_absolute_difference_as_percent_of_the_mean_size": 53.7, "mean_absolute_difference_in_changes_between_members_as_percent_of_their_mean_size": 42.9}, "r²SCAN-D4 against ωB97M-V": {"on_each_member's_sign": {"agree": 2, "disagree": 0}, "on_each_pair's_order": {"agree": 1, "disagree": 0}, "mean_difference": -1.55, "mean_absolute_difference_as_percent_of_the_mean_size": 23.1, "mean_absolute_difference_in_changes_between_members_as_percent_of_their_mean_size": 50.0}, "CCSD(T) against ωB97M-V": {"on_each_member's_sign": {"agree": 2, "disagree": 0}, "on_each_pair's_order": {"agree": 0, "disagree": 1}, "mean_difference": -0.15, "mean_absolute_difference_as_percent_of_the_mean_size": 23.1, "mean_absolute_difference_in_changes_between_members_as_percent_of_their_mean_size": 221.4}}}, {"quantity": "log₁₀ K of exchange, with no outer waters", "methods_and_checks": ["Single points in def2-TZVPD and SMD water, with any CCSD(T) in a local approximation (DLPNO) and near its basis limit, on B3LYP-D4's structures and vibrations of the lowest forms that a learned potential proposed, at 25 °C. Each species' form was chosen by ωB97M-V, allowing for outer waters, and so needn't be its lowest without them, or in another method. We found too few measured constants of this sort to check it. As a rough guide, this is the check of our binding constants. Against 553 binding constants that were measured, or follow from measured constants, ωB97M-V's values with no outer waters were 9.3 powers of ten off on average (185% of their mean size), with a mean error of +9.3.", "The local approximation can err more for a metal's oxo ions than for other species. On seven such reactions it was within 0.04 eV of canonical CCSD(T) for four, and off by 1.0, 2.2 and 2.3 powers of ten for the rest, the last being for HMnO₄'s pKa with no outer waters, which it puts at −2.0 against the canonical −4.3 (about 50% off)."], "members": [{"member": "Mo", "note": "[MoO₄]²⁻ + C₃H₄O₄ ⇌ [MoO₃(C₃H₂O₄)(H₂O)]²⁻.", "ωB97M-V": 4.9, "PBE0-D3(BJ)": 3.6, "r²SCAN-D4": 5.6, "LC-ωPBE-D3(BJ)": 4.7, "CCSD(T)": 6.3}, {"member": "W", "note": "[WO₄]²⁻ + C₃H₄O₄ ⇌ [WO₂(C₃H₂O₄)(OH)₂]²⁻.", "ωB97M-V": 8.7, "PBE0-D3(BJ)": 7.3, "r²SCAN-D4": 9.2, "LC-ωPBE-D3(BJ)": 9.0, "CCSD(T)": 7.1}], "agreement": {"margin": 0.5, "all methods": {"on_each_member's_sign": {"agree": 2, "disagree": 0}, "on_each_pair's_order": {"agree": 1, "disagree": 0}}, "PBE0-D3(BJ) against ωB97M-V": {"on_each_member's_sign": {"agree": 2, "disagree": 0}, "on_each_pair's_order": {"agree": 1, "disagree": 0}, "mean_difference": -1.35, "mean_absolute_difference_as_percent_of_the_mean_size": 19.9, "mean_absolute_difference_in_changes_between_members_as_percent_of_their_mean_size": 2.6}, "r²SCAN-D4 against ωB97M-V": {"on_each_member's_sign": {"agree": 2, "disagree": 0}, "on_each_pair's_order": {"agree": 1, "disagree": 0}, "mean_difference": 0.6, "mean_absolute_difference_as_percent_of_the_mean_size": 8.8, "mean_absolute_difference_in_changes_between_members_as_percent_of_their_mean_size": 5.3}, "LC-ωPBE-D3(BJ) against ωB97M-V": {"on_each_member's_sign": {"agree": 2, "disagree": 0}, "on_each_pair's_order": {"agree": 1, "disagree": 0}, "mean_difference": 0.05, "mean_absolute_difference_as_percent_of_the_mean_size": 3.7, "mean_absolute_difference_in_changes_between_members_as_percent_of_their_mean_size": 13.2}, "CCSD(T) against ωB97M-V": {"on_each_member's_sign": {"agree": 2, "disagree": 0}, "on_each_pair's_order": {"agree": 1, "disagree": 0}, "mean_difference": -0.1, "mean_absolute_difference_as_percent_of_the_mean_size": 22.1, "mean_absolute_difference_in_changes_between_members_as_percent_of_their_mean_size": 78.9}}}, {"quantity": "the product's shortest bond from the centre to that ligand, in Å", "methods_and_checks": ["B3LYP-D4 in C-PCM water, with no outer waters. Each species' form was chosen by ωB97M-V, allowing for outer waters, and so needn't be its lowest without them, or in another method."], "members": [{"member": "Mo", "note": "In [MoO₃(C₃H₂O₄)(H₂O)]²⁻.", "B3LYP-D4": 2.198}, {"member": "W", "note": "In [WO₂(C₃H₂O₄)(OH)₂]²⁻.", "B3LYP-D4": 2.206}]}]}